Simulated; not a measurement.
{"formula": "V12NiPt3", "space_group": "Pmmm", "property": "relaxed structure and formation energy", "method": {"name": "r²SCAN", "program": "dft", "known_error": "On magnetic metals in our tests, it missed measured formation enthalpies by 0.08 eV per atom and volumes by 2% on average. Its competing phases and elements may have used any of our builds. Put on one zero, their energies agreed within 0.13 meV per atom in nine of ten, but about one magnetic run in fifty ended in another state."}, "notes": ["A learned potential took the relaxation's first steps, and DFT finished it. No distortion of lower symmetry was looked for, except any that an order of spins or orbitals brings, so the crystal may be unstable against one.", "The values with spin–orbit coupling rest on a further run, with no atom moved and the spins started along c. All the others leave it out.", "The hull is built from a list of measured and predicted phases of these elements, in the same method. Most of those were relaxed by a learned potential and then loosely by DFT, which in a few left the potential's cell as it was.", "In our tests the cohesive energies of 22 transition metals missed by 0.4 eV per atom on average, and a compound carries its elements' errors in proportion.", "The states at the Fermi level are averaged over about 0.1 eV.", "A label such as V1 counts that element's sites, in the structure's order.", "The formation energy is relative to bcc V, ferromagnetic fcc Ni and fcc Pt.", "Our list of phases has no other structure of this formula, so none was compared.", "r²SCAN can give a metal moments that are too large, or that the real one lacks, and can choose the wrong order."], "caution": "Some of these results are doubtful; see the notes after them.", "structure": {"cell": {"a": 4.761, "b": 4.761, "c": 9.512}, "sites": [["V", "2i", 0.2555, 0, 0], ["V", "2j", 0.2513, 0, 0.5], ["V", "2r", 0, 0.5, 0.1221], ["V", "2r", 0, 0.5, 0.3736], ["V", "4v", 0.5, 0.2529, 0.2447], ["Ni", "1f", 0.5, 0.5, 0], ["Pt", "1h", 0.5, 0.5, 0.5], ["Pt", "2q", 0, 0, 0.2494]], "relaxed_in": "r²SCAN", "before_relaxation": {"source": "a guess, made by putting other elements into another crystal's structure, and relaxing or resizing it with learned potentials", "space_group": "Pmmm", "cell": {"a": 4.756, "b": 4.756, "c": 9.511}, "sites": [["V", "2i", 0.2534, 0, 0], ["V", "2j", 0.2505, 0, 0.5], ["V", "2r", 0, 0.5, 0.1219], ["V", "2r", 0, 0.5, 0.3735], ["V", "4v", 0.5, 0.2525, 0.2441], ["Ni", "1f", 0.5, 0.5, 0], ["Pt", "1h", 0.5, 0.5, 0.5], ["Pt", "2q", 0, 0, 0.2494]]}}, "values": {"formation_energy_eV_per_atom": -0.405, "energy_above_hull_meV_per_atom": 16, "cohesive_energy_eV_per_atom": 5.26, "band_gap_eV": 0.0, "states_at_fermi_level_per_eV_per_atom": 1.06, "unenhanced_sommerfeld_coefficient_mJ_per_K2_per_mol_of_atoms": 2.49, "density_g_per_cm3": 9.67, "volume_Å3_per_atom": 13.48, "magnetic_order": "antiferromagnetic", "kind_of_order_is_decided_in_this_method": true, "net_moment_μB_per_formula_unit": 0.0, "formation_energy_with_spin_orbit_eV_per_atom": -0.413, "band_gap_with_spin_orbit_eV": 0.0, "states_at_fermi_level_with_spin_orbit_per_eV_per_atom": 1.07, "dimensions_of_bonding": 3, "is_polar": false, "nearest_neighbours_Å": {"V–V": 2.32, "V–Ni": 2.61, "V–Pt": 2.66}, "neighbours": {"V1 and V3": "10 V (2 at 2.32 to 2.43 and 8 at 2.87 to 2.91 Å), 2 Ni at 2.65 Å and 2 Pt at 2.67 Å", "V2 and V4": "10 V (2 at 2.37 to 2.40 and 8 at 2.92 to 2.96 Å) and 4 Pt at 2.66 to 2.67 Å", "V5": "10 V (2 at 2.35 to 2.41 and 8 at 2.87 to 2.96 Å), 1 Ni at 2.61 Å and 3 Pt (2 at 2.67 and 1 at 2.70 Å)", "Ni": "12 V (4 at 2.61 and 8 at 2.65 Å) [icosahedron]", "Pt1 and Pt2": "12 V at 2.66 to 2.70 Å [icosahedron]"}, "lowest_mixture_of_other_formulas": [{"formula": "V13Pt3", "space_group": "Fm-3", "share_of_atoms": 0.625, "formation_energy_eV_per_atom": -0.419, "structure_is_from": "our own calculations"}, {"formula": "V3Pt", "space_group": "Pm-3n", "share_of_atoms": 0.281, "formation_energy_eV_per_atom": -0.492, "structure_is_from": "the Materials Project"}, {"formula": "VNi2", "space_group": "Immm", "share_of_atoms": 0.094, "formation_energy_eV_per_atom": -0.226, "structure_is_from": "the Materials Project"}], "energy_above_that_mixture_meV_per_atom": 16}, "notes_on_the_results": {"notes": ["The relaxed crystal is itself among the listed phases, one built by analogy with a form of V₁₂NiGa₃.", "In its magnetic order, a distortion shifts atoms by up to 0.01 Å, which is averaged out in the structure that is given."]}, "run_times": {"relaxation_and_ground_state": ["The learned potential PET-OMat, first guess at the structure, which DFT may not use (16 atoms): 11 s on 4 vCPUs (AMD EPYC).", "r²SCAN single point, 3 runs (16 atoms): from 29 s (196 k-points, light settings) to 37 s (48 k-points, spin-polarised) on 4 vCPUs (Intel Xeon), summing to 1.7 min.", "r²SCAN single point, 21 runs (spin-polarised): from 9 s (16 atoms, 196 k-points, light settings) to 4.8 min (32 atoms, 96 k-points, light settings) on 16 vCPUs, summing to 14 min.", "r²SCAN relaxation, 3 runs (16 atoms, 180 k-points, spin-polarised): from 22 s (5 steps) to 57 s (6 steps) on 16 vCPUs (AMD EPYC), summing to 1.7 min.", "r²SCAN single point, 2 runs (32 atoms, 96 k-points, spin-polarised, light settings): 5.6 to 6.2 min each on 16 vCPUs (AMD EPYC).", "r²SCAN single point with band energies (16 atoms, 448 k-points, bands at 289 k-points, spin-polarised): 1.9 min on 16 vCPUs (AMD EPYC).", "r²SCAN single point with density of states (16 atoms, 96 k-points, 768-point k-mesh for the density of states, spin-polarised): 76 s on 16 vCPUs (Intel Xeon).", "r²SCAN+SOC single point with density of states (16 atoms, 96 k-points, 768-point k-mesh for the density of states): 2.9 min on 16 vCPUs (AMD EPYC).", "Together these used 9.0 vCPU-hours."]}}